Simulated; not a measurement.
{"series": "Permittivity and gap: perovskite AZrO₃ with 2 N for O and 1 O vacancy in 8 formula units, in the lowest arrangement found, stress-free", "what_changes": "A", "about": "These values are gathered from the members' own records, and the series may have further members that aren't given here. A pair of members is compared in the methods that have both. The methods disagree on it if two put it in opposite orders, each by more than any stated margin, and it's otherwise too close to tell if one is within that margin. Signs are counted likewise. A percentage is null where the mean size is within the margin. Agreement between methods doesn't show that they're right.", "quantities": [{"quantity": "1000 over the mean static permittivity", "methods_and_checks": ["DFT in VASP at 0 K, in small ordered cells, from structures that the learned potential PET-MAD proposed. Each functional has its own relaxations. A ferroelectric cell's permittivity is that of one frozen domain. So a dopant or strain that makes it more polar can lower it here, and yet raise it at room temperature, by bringing the Curie point nearer. No such permittivity has a check against measurements. Of the checks against measurements that bear on such cells, r²SCAN+rVV10 passed 2 and missed 1, as the members' records say. It missed the check of changes with doping and alloying. A doped cell is one arrangement in one shape of cell, either of which can decide the sign of a change."], "members": [{"member": "Ba", "note": "By formal charges, its ions' shifts give a polarisation in µC/cm² of 1.9 in r²SCAN+rVV10, 2.2 in PBEsol and 2.4 in the LDA. Its own record lists a doubt.", "r²SCAN+rVV10": 25.1, "PBEsol": 19.6, "LDA": 23.9}, {"member": "Sr", "note": "By formal charges, its ions' shifts give a polarisation in µC/cm² of 3.9 in r²SCAN+rVV10, 4.2 in PBEsol and 4.5 in the LDA. Its own record lists a doubt.", "r²SCAN+rVV10": 30.4, "PBEsol": 26.9, "LDA": 29.3}], "agreement": {"margin": 0.4, "all methods": {"on_each_member's_sign": {"agree": 2, "disagree": 0}, "on_each_pair's_order": {"agree": 1, "disagree": 0}}, "PBEsol against r²SCAN+rVV10": {"on_each_member's_sign": {"agree": 2, "disagree": 0}, "on_each_pair's_order": {"agree": 1, "disagree": 0}, "mean_difference": -4.5, "mean_absolute_difference_as_percent_of_the_mean_size": 16.2, "mean_absolute_difference_in_changes_between_members_as_percent_of_their_mean_size": 37.7}, "LDA against r²SCAN+rVV10": {"on_each_member's_sign": {"agree": 2, "disagree": 0}, "on_each_pair's_order": {"agree": 1, "disagree": 0}, "mean_difference": -1.15, "mean_absolute_difference_as_percent_of_the_mean_size": 4.1, "mean_absolute_difference_in_changes_between_members_as_percent_of_their_mean_size": 1.9}}}, {"quantity": "the permittivity between fields of ±1 MV/cm along the most polarisable axis", "methods_and_checks": ["DFT in VASP at 0 K, in small ordered cells, from structures that the learned potential PET-MAD proposed. Each functional has its own relaxations. For such cells it has no check against measurements. A doped cell is one arrangement in one shape of cell, either of which can decide the sign of a change."], "members": [{"member": "Ba", "note": "Its own record lists a doubt.", "r²SCAN+rVV10": 39.4, "PBEsol": 53.1, "LDA": 41.4}, {"member": "Sr", "note": "Its own record lists a doubt.", "r²SCAN+rVV10": 33.7, "PBEsol": 38.0, "LDA": 34.0}], "agreement": {"margin": 1.2, "all methods": {"on_each_member's_sign": {"agree": 2, "disagree": 0}, "on_each_pair's_order": {"agree": 1, "disagree": 0}}, "PBEsol against r²SCAN+rVV10": {"on_each_member's_sign": {"agree": 2, "disagree": 0}, "on_each_pair's_order": {"agree": 1, "disagree": 0}, "mean_difference": 9.0, "mean_absolute_difference_as_percent_of_the_mean_size": 24.6, "mean_absolute_difference_in_changes_between_members_as_percent_of_their_mean_size": 164.9}, "LDA against r²SCAN+rVV10": {"on_each_member's_sign": {"agree": 2, "disagree": 0}, "on_each_pair's_order": {"agree": 1, "disagree": 0}, "mean_difference": 1.15, "mean_absolute_difference_as_percent_of_the_mean_size": 3.1, "mean_absolute_difference_in_changes_between_members_as_percent_of_their_mean_size": 29.8}}}, {"quantity": "the gap, in eV", "methods_and_checks": ["DFT in VASP at 0 K, in small ordered cells, from structures that the learned potential PET-MAD proposed. Each functional has its own relaxations, but for the hybrids and any G₀W₀, which are on the r²SCAN+rVV10 structures. Of the checks against measurements that bear on such cells, HSE06 passed 1 and missed none, as the members' records say. A doped cell is one arrangement in one shape of cell, either of which can decide the sign of a change."], "members": [{"member": "Ba", "note": "Its own record lists a doubt.", "r²SCAN+rVV10": 2.35, "PBEsol": 2.1, "LDA": 2.08, "HSE06": 3.18, "dielectric-dependent hybrid": 3.49}, {"member": "Sr", "note": "Its own record lists a doubt.", "r²SCAN+rVV10": 2.79, "PBEsol": 2.53, "LDA": 2.53, "HSE06": 3.64, "dielectric-dependent hybrid": 4.03}], "agreement": {"margin": 0.02, "all methods": {"on_each_member's_sign": {"agree": 2, "disagree": 0}, "on_each_pair's_order": {"agree": 1, "disagree": 0}}, "PBEsol against r²SCAN+rVV10": {"on_each_member's_sign": {"agree": 2, "disagree": 0}, "on_each_pair's_order": {"agree": 1, "disagree": 0}, "mean_difference": -0.255, "mean_absolute_difference_as_percent_of_the_mean_size": 9.9, "mean_absolute_difference_in_changes_between_members_as_percent_of_their_mean_size": 2.3}, "LDA against r²SCAN+rVV10": {"on_each_member's_sign": {"agree": 2, "disagree": 0}, "on_each_pair's_order": {"agree": 1, "disagree": 0}, "mean_difference": -0.265, "mean_absolute_difference_as_percent_of_the_mean_size": 10.3, "mean_absolute_difference_in_changes_between_members_as_percent_of_their_mean_size": 2.3}, "HSE06 against r²SCAN+rVV10": {"on_each_member's_sign": {"agree": 2, "disagree": 0}, "on_each_pair's_order": {"agree": 1, "disagree": 0}, "mean_difference": 0.84, "mean_absolute_difference_as_percent_of_the_mean_size": 32.7, "mean_absolute_difference_in_changes_between_members_as_percent_of_their_mean_size": 4.5}, "dielectric-dependent hybrid against r²SCAN+rVV10": {"on_each_member's_sign": {"agree": 2, "disagree": 0}, "on_each_pair's_order": {"agree": 1, "disagree": 0}, "mean_difference": 1.19, "mean_absolute_difference_as_percent_of_the_mean_size": 46.3, "mean_absolute_difference_in_changes_between_members_as_percent_of_their_mean_size": 22.7}}}]}